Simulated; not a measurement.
{"formula": "Sr2CuInO3S", "space_group": "P4/nmm", "property": "spin–orbit splittings at the band edges", "method": {"name": "r²SCAN with spin–orbit coupling", "program": "dft", "known_error": "In our tests on 11 semiconductors with no atom heavier than tellurium, r²SCAN's split-off energies were typically 5% under the measured ones (in Carrier and Wei, arXiv:cond-mat/0403409), while its gaps are usually too narrow, and its spin splittings have had only one test against measurement (Sakano et al., arXiv:1205.3005)."}, "notes": ["The bands, and so the gap, were made self-consistent with spin–orbit coupling, with no atom moved.", "The crystal has an inversion, which with time reversal keeps every level twofold, so no band's spins are split.", "The remaining notes are on the crystal's structure and ground state.", "r²SCAN puts Cu's and Ag's filled d levels too high, so such a compound's gap is typically 0.8 to 1.5 eV too narrow, and can close."], "structure": {"origin_choice": 2, "cell": {"a": 4.09, "c": 15.518}, "sites": [["Sr", "2c", 0.25, 0.25, 0.1767], ["Sr", "2c", 0.25, 0.25, 0.4132], ["Cu", "2a", 0.75, 0.25, 0], ["In", "2c", 0.25, 0.25, 0.6998], ["O", "2c", 0.25, 0.25, 0.5651], ["O", "4f", 0.75, 0.25, 0.276], ["S", "2c", 0.25, 0.25, 0.9158]], "relaxed_in": "r²SCAN", "starting_structure": "a calculated one from the Materials Cloud three-dimensional crystals database, as copied in the data set Massive Atomic Diversity"}, "values": {"r²SCAN_gap_without_the_coupling_eV": 1.2, "r²SCAN_gap_with_the_coupling_eV": 1.18, "valence_top_at": "Γ", "conduction_bottom_at": "Γ", "valence_spin_splitting_meV": 0, "valence_spin_splitting_coefficient_α_eV_Å": 0, "conduction_spin_splitting_meV": 0, "conduction_spin_splitting_coefficient_α_eV_Å": 0}, "measured": ["Measured: band gap 2.29 eV (powder, diffuse reflectance)."], "ground_state": {"method": "r²SCAN", "program": "dft", "energy_above_hull_meV_per_atom": 68, "magnetic_order": "none"}, "notes_on_the_results": {"notes": ["Without the coupling, neither edge is a threefold level that lies clear of the other bands, so no split-off energy is given."]}, "run_times": {"this_property": ["r²SCAN+SOC single point with band energies (16 atoms, 32 k-points, with a search for the band edges over many further k-points): 11 s on 16 vCPUs (AMD EPYC)."]}}